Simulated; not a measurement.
{"formula": "Au5Sn", "space_group": "R32", "property": "core-level shift in X-ray photoemission", "of": {"line": "Au 4f", "reference": "gold, in space group 225"}, "method": {"name": "r²SCAN without spin–orbit coupling, with a core electron lifted to the Fermi level on one atom in a supercell of 48 atoms, and the valence electrons relaxed (ΔSCF). Our own script subtracts the reference crystal's result", "program": "VASP 6.6.1", "known_error": "In our tests on 43 lines of metals it missed the measured shifts by 0.3 eV on average, and Pd's and Pt's in intermetallics were about 0.6 too high."}, "notes": ["The sites of Au are numbered as the structure lists them, and a value without a site is the mean over its atoms.", "A positive shift is a higher binding energy than the reference's. The initial-state part is from the level's depth in the ground state, and the screening part is positive where the hole is screened less well than in the reference. Satellites, vibrations and surfaces are left out.", "The level's depth is from the crystal's own cell, and the screening part from two runs of the supercell with the same settings, with the hole and without. There the hole's atom is a species of its own, and the others may have softer PAW files.", "The reference was calculated at its measured structure."], "values": {"binding_energy_from_the_fermi_level_eV": 84.1, "binding_energy_shift_eV": 0.1, "initial_state_part_eV": 0.07, "screening_part_eV": 0.03, "binding_energy_from_the_fermi_level_by_site_eV": {"Au1": 84.19, "Au2": 84.04}, "binding_energy_shift_by_site_eV": {"Au1": 0.19, "Au2": 0.04}, "initial_state_part_by_site_eV": {"Au1": 0.15, "Au2": 0.01}, "screening_part_by_site_eV": {"Au1": 0.04, "Au2": 0.03}, "counted_from": "the Fermi level", "reference_counted_from": "the Fermi level"}, "structure": {"cell": {"a": 5.133, "c": 14.511}, "sites": [["Au", "6c", 0, 0, 0.1698], ["Au", "9d", 0.6716, 0, 0], ["Sn", "3b", 0, 0, 0.5]], "relaxed_in": "r²SCAN", "starting_structure": "a measured one from the Crystallography Open Database"}, "ground_state": {"method": "r²SCAN", "program": "our DFT code", "energy_above_hull_meV_per_atom": 36, "magnetic_order": "none"}, "run_times": {"this_property": ["VASP, r²SCAN ground state with its core levels, 2 runs: 14 s (1 atom, 23×23×23 k-mesh) and 60 s (6 atoms, 800 k-points) on 16 vCPUs (AMD EPYC).", "VASP, r²SCAN ΔSCF core-level binding energy from a ground state and a core-hole run, 3 runs: from 2.1 min (27 atoms, 4×4×4 k-mesh) to 7.8 min (48 atoms, 3×3×3 k-mesh) on 16 vCPUs, summing to 16 min.", "Together these used 4.7 vCPU-hours.", "Its runs, timed or not, include those on its reference."]}}